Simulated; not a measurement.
{"formula": "Cu3ZnGa", "space_group": "Cmcm", "property": "relaxed structure and formation energy", "method": {"name": "r²SCAN", "program": "dft", "known_error": "On alloys and other crystals with few anions or none in our tests, it missed measured formation enthalpies by 0.05 eV per atom and volumes by 1.5% on average. Its competing phases and elements may have used any of our builds. Put on one zero, their energies agreed within 0.13 meV per atom in nine of ten, but about one magnetic run in fifty ended in another state."}, "notes": ["A learned potential took the relaxation's first steps, and DFT finished it. No distortion of lower symmetry was looked for, except any that an order of spins or orbitals brings, so the crystal may be unstable against one.", "The hull is built from a list of measured and predicted phases of these elements, in the same method. Most of those were relaxed by a learned potential and then loosely by DFT, which in a few left the potential's cell as it was.", "In our tests the cohesive energies of 22 transition metals missed by 0.4 eV per atom on average, and a compound carries its elements' errors in proportion.", "The states at the Fermi level are averaged over about 0.1 eV.", "A label such as Cu1 counts that element's sites, in the structure's order.", "The formation energy is relative to fcc Cu, hcp Zn and α-Ga.", "Our list of phases has no other structure of this formula, so none was compared."], "structure": {"cell": {"a": 4.13, "b": 11.727, "c": 5.331}, "sites": [["Cu", "4c", 0, 0.001, 0.25], ["Cu", "8f", 0, 0.1845, 0.5019], ["Zn", "4c", 0, 0.3775, 0.25], ["Ga", "4c", 0, 0.6223, 0.25]], "relaxed_in": "r²SCAN", "before_relaxation": {"source": "a calculated one from the Alexandria database", "space_group": "Cmcm", "cell": {"a": 4.176, "b": 12.141, "c": 5.303}, "sites": [["Cu", "4c", 0, 0.0009, 0.25], ["Cu", "8f", 0, 0.1845, 0.5013], ["Zn", "4c", 0, 0.3782, 0.25], ["Ga", "4c", 0, 0.6211, 0.25]]}}, "values": {"formation_energy_eV_per_atom": -0.064, "energy_above_hull_meV_per_atom": 55, "cohesive_energy_eV_per_atom": 3.26, "band_gap_eV": 0.0, "states_at_fermi_level_per_eV_per_atom": 0.28, "unenhanced_sommerfeld_coefficient_mJ_per_K2_per_mol_of_atoms": 0.67, "density_g_per_cm3": 8.38, "volume_Å3_per_atom": 12.91, "magnetic_order": "none", "dimensions_of_bonding": 3, "is_polar": false, "nearest_neighbours_Å": {"Cu–Ga": 2.51, "Cu–Zn": 2.52, "Cu–Cu": 2.54}, "neighbours": {"Cu1": "2 Ga at 2.51 Å, 2 Zn at 2.52 Å and 6 Cu (2 at 2.54, 2 at 2.55 and 2 at 2.67 Å)", "Cu2": "6 Cu at 2.54 to 2.69 Å, 3 Zn (2 at 2.56 and 1 at 2.63 Å) and 3 Ga (2 at 2.57 and 1 at 2.62 Å) [anticuboctahedron]", "Zn": "8 Cu (2 at 2.52, 4 at 2.56 and 2 at 2.63 Å) and 3 Ga (2 at 2.67 and 1 at 2.87 Å)", "Ga": "8 Cu (2 at 2.51, 4 at 2.57 and 2 at 2.62 Å) and 3 Zn (2 at 2.67 and 1 at 2.87 Å)"}, "shortest_distances_of_other_pairs_Å": {"Ga–Ga": 3.92, "Zn–Zn": 3.92}, "lowest_mixture_of_other_formulas": [{"formula": "Cu9Ga4", "space_group": "P-43m", "share_of_atoms": 0.542, "formation_energy_eV_per_atom": -0.118, "structure_is_from": "the Materials Project"}, {"formula": "Cu5Zn8", "space_group": "I-43m", "share_of_atoms": 0.325, "formation_energy_eV_per_atom": -0.126, "structure_is_from": "the Materials Project"}, {"formula": "Cu3Ga", "space_group": "P6_3/mmc", "share_of_atoms": 0.133, "formation_energy_eV_per_atom": -0.105, "structure_is_from": "the Materials Project"}], "energy_above_that_mixture_meV_per_atom": 55}, "notes_on_the_results": {"notes": ["No lower state came from starting with parallel spins."]}, "run_times": {"relaxation_and_ground_state": ["The learned potential PET-MAD, first guess at the structure, which DFT may not use (10 atoms): 9 s on 4 vCPUs (AMD EPYC).", "r²SCAN single point, 5 runs (10 atoms): from 6 s (72 k-points, spin-polarised) to 18 s (756 k-points) on 4 vCPUs (AMD EPYC), summing to 54 s.", "r²SCAN relaxation, 2 runs (10 atoms): 10 s (320 k-points, 5 steps) and 16 s (756 k-points, 4 steps) on 16 vCPUs (Intel Xeon).", "r²SCAN single point with band energies (10 atoms, 360 k-points, bands at 301 k-points): 19 s on 16 vCPUs (Intel Xeon).", "Together these used 16 vCPU-minutes."]}}